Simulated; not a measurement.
{"formula": "Ba6MgAg3", "space_group": "P2_1/m", "property": "electric field gradients and quadrupole couplings", "method": {"name": "r²SCAN", "program": "dft", "known_error": "In our tests on 74 crystals, none a known magnet or with a U, 83 quadrupole couplings lay typically 10% from the measured ones, but small ones can be far off, and in four salts with nearly degenerate d orbitals Fe's Mössbauer splittings were mostly 1.6 to 3 times too large."}, "notes": ["The gradients are for atoms at rest. Vzz is the tensor's principal value of largest size. A coupling is the size of eQVzz/h, for the isotope's tabulated quadrupole moment Q (Stone, IAEA, INDC(NDS)-0833, 2021). A site's number counts its element's sites in the structure's order.", "The gradients are those of the magnetic state, whose order, uneven filling of the orbitals or slight distortion can give a site a gradient or an asymmetry that the structure's symmetry forbids. Where it makes a site's atoms differ, the largest is given. An NQR line leaves out the hyperfine field of that order, which would split it.", "The remaining notes are on the crystal's structure and ground state.", "r²SCAN can give a metal moments that are too large, or that the real one lacks, and can choose the wrong order."], "caution": "Some of these results are doubtful; see the notes after them.", "structure": {"cell": {"a": 13.143, "b": 4.844, "c": 15.335, "beta": 111.96}, "sites": [["Ba", "2e", 0.0136, 0.25, 0.39], ["Ba", "2e", 0.061, 0.25, 0.9054], ["Ba", "2e", 0.3825, 0.25, 0.5634], ["Ba", "2e", 0.6616, 0.25, 0.9137], ["Ba", "2e", 0.665, 0.25, 0.1996], ["Ba", "2e", 0.7655, 0.25, 0.6874], ["Mg", "2e", 0.4183, 0.25, 0.2813], ["Ag", "2e", 0.1716, 0.25, 0.1489], ["Ag", "2e", 0.4378, 0.25, 0.978], ["Ag", "2e", 0.8096, 0.25, 0.4714]], "relaxed_in": "r²SCAN", "starting_structure": "a calculated one from the Alexandria database"}, "values": {"sites": {"Ba1": {"Vzz_1e21_V_per_m2": -2.9, "asymmetry": 0.96, "isotope": "137Ba", "quadrupole_coupling_size_MHz": 16.5, "highest_NQR_line_MHz": 9.45}, "Ba2": {"Vzz_1e21_V_per_m2": 3.5, "asymmetry": 0.04, "isotope": "137Ba", "quadrupole_coupling_size_MHz": 20.0, "highest_NQR_line_MHz": 9.98}, "Ba3": {"Vzz_1e21_V_per_m2": 3.54, "asymmetry": 0.36, "isotope": "137Ba", "quadrupole_coupling_size_MHz": 20.2, "highest_NQR_line_MHz": 10.3}, "Ba4": {"Vzz_1e21_V_per_m2": 6.06, "asymmetry": 0.04, "isotope": "137Ba", "quadrupole_coupling_size_MHz": 34.6, "highest_NQR_line_MHz": 17.3}, "Ba5": {"Vzz_1e21_V_per_m2": -3.03, "asymmetry": 0.0, "isotope": "137Ba", "quadrupole_coupling_size_MHz": 17.3, "highest_NQR_line_MHz": 8.64}, "Ba6": {"Vzz_1e21_V_per_m2": 5.34, "asymmetry": 0.47, "isotope": "137Ba", "quadrupole_coupling_size_MHz": 30.5, "highest_NQR_line_MHz": 15.8}, "Mg": {"Vzz_1e21_V_per_m2": 0.45, "asymmetry": 0.97, "isotope": "25Mg", "quadrupole_coupling_size_MHz": 2.17, "highest_NQR_line_MHz": 0.578}, "Ag1": {"Vzz_1e21_V_per_m2": -6.49, "asymmetry": 0.3}, "Ag2": {"Vzz_1e21_V_per_m2": 5.84, "asymmetry": 0.61}, "Ag3": {"Vzz_1e21_V_per_m2": -4.21, "asymmetry": 0.33}}}, "ground_state": {"method": "r²SCAN", "program": "dft", "energy_above_hull_meV_per_atom": 61, "magnetic_order": "ferromagnetic", "kind_of_order_is_decided_in_this_method": false}, "notes_on_the_results": {"notes": ["At Ba1, Ba2, Ba3, Ba4, Ba5, Ba6, Ag1, Ag2 and Ag3, a coarser mesh of k-points may change the gradient by up to a quarter, or by 0.04 × 10²¹ V/m² where it is small.", "Where the asymmetry is near 1, Vzz's sign and axis say little.", "The remaining notes are on the crystal's structure and ground state.", "The magnetic order is undecided, since a rougher run with opposed spins, which are slight within the atomic spheres, ended near or below parallel spins and wasn't followed up."]}, "run_times": {"this_property": ["r²SCAN single point with electric field gradients, with its SCF unconverged, 4 runs (20 atoms, spin-polarised): from 4.6 min to 25 min (both of those: 100 k-points) on 16 vCPUs, summing to 52 min.", "r²SCAN single point with electric field gradients, 2 runs (20 atoms, spin-polarised): 24 min (100 k-points) and 45 min (220 k-points) on 32 vCPUs (Intel Xeon).", "Together these used 50 vCPU-hours."]}}